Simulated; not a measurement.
{"film": "amorphous HfO₂", "gas": "Kr", "method": "Plane-wave PAW DFT in VASP 6.6.1, at Γ, in fixed periodic cells with one neutral molecule or atom of the gas. The learned potential PET-MAD-S 1.6, with D3, proposed the sites and paths, and chose the optimiser's steps. Any structure here was then relaxed on r²SCAN+rVV10's own forces, with a cutoff of 400 eV and VASP's standard PAW datasets for most non-metals. Those settings also gave the vibrations, and leave multiple bonds such as N₂'s about 1% too long. Energies are single points at those structures, with more accurate datasets and a cutoff of 600 eV, in r²SCAN+rVV10, rev-vdW-DF2, PBE0-D3(BJ) and r²SCAN. The last lacks long-range dispersion, and any of them may prefer another site or path than the first's. Spin is assumed to be absent. Energies have no zero-point or thermal term, unless they say so.", "cells": "The film is modelled by 6 periodic cells, with no surface, which were chosen from 12 for a low energy and a wide gap. First the learned potential PET-MAD-S 1.6 quenched them from the melt at a median of about 70 K/ps, with springs to keep hot anions from pairing. r²SCAN, in an earlier build of our DFT code, then aged each by keeping whichever of over 100 local disturbances lowered it, and r²SCAN+rVV10 relaxed it to zero stress. This case tried 5 of them, with their atoms relaxed again in VASP.", "check_against_measurements": "This case has no verdict of its own. r²SCAN+rVV10's medians, with zero-point energy, were compared with measurements by marks that were set beforehand. Plain, melt-quenched amorphous SiO₂ passes, against silica glass. For He, Ne, H₂, O₂, Ar and N₂ the barriers to diffusion are off by 0.11 eV (14%) on average, and the permeabilities, at 200 to 1,000 °C, by a factor of 5. With Kr too, the permeabilities' activation energies are off by 0.16 eV (19%). Ar's barriers are too high, and O₂'s and N₂'s too low. SiO₂ of ordinary density that was built by bond switching is too open: its permeabilities are about 30 times too high, and their activation energies just miss their mark of 25%. A looser set of four barriers to diffusion, whose real films may differ from these cells, is off by 44%, and misses its mark of 35%. He's in amorphous ZrSiO₄ is within 1%, and water's is too low by under 10% in SiO₂ and by about a quarter in porous SiCOH, but H₂'s in hydrogenated carbon is six times too high. Against membranes that probably have pores or defects, with no mark, the activation energies of He and H₂ in SiC:H are six to eight times too high, and in the most methylated SiCOH, He's is about 20% too high and CO₂'s a third of the measured one. So a deposited film may pass a gas far more easily than these cells do.", "known_errors": "These are of the barrier to permeation in r²SCAN+rVV10, with percentages of the values' mean size. A case's cells scatter by 0.42 eV (37%) on average, as a standard deviation, so a median of five is itself rough. In cells of 22 films, nearly all of light elements, eight k-points or single points in a second code (our DFT code) each moved it by under 0.01 eV (under 1%) on average. Relaxing at the final settings moved it by 0.02 eV (1%), mostly through one cell that fell by a fifth. In the learned potential, eight copies of the cell with one molecule lowered it by 0.04 eV (3%) on average, and by up to 0.12 eV, in the 20 that converged. A harder search from another seed gave the same value, to 0.03 eV, in 24 of 28 cells, a lower one in two, a higher one in one, and no path in one. ", "film_alone": {"atoms_in_a_cell": {"Hf": 36, "O": 72}, "density_g_per_cm3": 9.67, "median_gap_at_Γ_eV": {"r²SCAN+rVV10": 4.43, "rev-vdW-DF2": 3.94, "PBE0-D3(BJ)": 6.33, "r²SCAN": 4.45}}, "definitions": "A cell's path is the lowest that was found on which the gas can go on without end, in any one direction, through the periodic film. A window is a narrow place between two voids, and a top is a maximum of the energy along a path. The barrier to permeation is the highest top's energy minus the free gas's, and is negative where the whole path lies below that. The barrier to diffusion is that top's energy minus the cell's lowest site's, for a gas that has come to equilibrium among the sites. The gas has to stay whole, with no new covalent bond, though it may bind to a metal's ion, and H₂O, NH₃, HF and H₂ to any cation. Nothing here includes pinholes, cracks, grain boundaries, pores wider than a cell or transport after a reaction, any of which can carry far more in a real film. The potential searched the windows, dropping any hop in which the gas reacts, and it alone shows that a path joins up. DFT converged those of its tops that could be the highest, and their rivals, and then relaxed to both sides of the highest. A ring is a loop of the film's bonds at that top. The gas is followed in straight lines from the top to the minima on both sides, and may cross the smallest ring well before or after the top, which counts only if that ring is still whole. A larger ring is also named if one was found around the gas at the top. A top's lowest vibration is taken for the one along the path, and is left out. The gas's vibrations are harmonic, with the film held. One whose force constant is negative or under 0.05 eV/Å² is listed as soft, and is raised to that wherever it's used. The film's strain energy is that of its atoms as they stand, with the gas taken away, minus the relaxed film's. Two of the film's atoms count as bonded up to 0.33 Å beyond their covalent radii's sum, but not a metal to a metal, Si or Ge, nor two cations that only share an edge. A bond is listed as broken or made only if their distance also changes by more than 0.5 Å.", "cells_with_a_value": 5, "doubts": ["Some of these results are doubtful; see the notes after them."], "median_barrier_to_permeation_eV": {"r²SCAN+rVV10": 6.42, "rev-vdW-DF2": 6.41, "PBE0-D3(BJ)": 6.32, "r²SCAN": 6.86}, "methods_with_dispersion_agree_on_that": {"on_the_sign": true, "spread_eV": 0.1, "as_a_percent_of_r²SCAN+rVV10's": 2}, "median_barrier_to_diffusion_eV": {"r²SCAN+rVV10": 4.09, "rev-vdW-DF2": 4.05, "PBE0-D3(BJ)": 4.2, "r²SCAN": 4.06}, "r²SCAN+rVV10's_medians_with_the_gas's_zero-point_energy_eV": {"permeation": 6.45, "diffusion": 4.09}, "rough_permeability": {"about": "By transition-state theory at each cell's highest top alone: (kT/h) × (q_top/q_gas) × exp(−E/kT) × L²/(3V) ÷ RT. E is the barrier to permeation with no zero-point energy, L the path's repeat and V the cell's volume. q_top is the partition function of the gas's vibrations there, less the lowest, and q_gas the free ideal gas's in a unit volume, both from the bottoms of their wells. Every method takes r²SCAN+rVV10's vibrations. For a dilute gas, the flux through a film is this times the difference in pressure, divided by the thickness. It leaves out other paths and tops, tunnelling, the film's own motion and any change in the film on heating. It's therefore uncertain by a power of ten at best, and by many where the barrier is high, the film is cold or the cells differ.", "median_log10_of_mol_per_m_s_Pa": {"25 °C": {"r²SCAN+rVV10": -123.2, "rev-vdW-DF2": -123.0, "PBE0-D3(BJ)": -121.6, "r²SCAN": -130.7}, "200 °C": {"r²SCAN+rVV10": -83.0, "rev-vdW-DF2": -82.8, "PBE0-D3(BJ)": -82.0, "r²SCAN": -87.7}, "400 °C": {"r²SCAN+rVV10": -62.6, "rev-vdW-DF2": -62.5, "PBE0-D3(BJ)": -61.9, "r²SCAN": -65.9}}, "r²SCAN+rVV10's_in_each_cell": {"25 °C": [-138.9, -123.2, -125.9, -121.6, -114.9], "200 °C": [-92.9, -83.0, -84.8, -82.1, -77.8], "400 °C": [-69.7, -62.6, -64.0, -62.0, -59.0]}}, "by_cell": {"cell 1": {"search": "The potential tried 70 windows and relaxed 217 hops among 72 sites, in 90,264 force calls. The path repeats after 11.1 Å. DFT was run at 4 of its 7 tops, and at 7 of rival paths. It found a dip beside the highest, and so searched on beyond that.", "highest_top": {"energy_above_the_free_gas_eV": {"r²SCAN+rVV10": 7.33, "rev-vdW-DF2": 7.3, "PBE0-D3(BJ)": 7.18, "r²SCAN": 7.75}, "r²SCAN+rVV10": {"it_is": "a converged saddle", "zero-point_energy_above_the_free_gas's_eV": 0.03, "gas's_wavenumbers_per_cm": [180, 260], "nearest_contacts_Å": "Kr···O 2.43, Kr···O 2.51, Kr···O 2.51, Kr···O 2.56, Kr···Hf 2.66, Kr···Hf 2.73", "gas's_Bader_charge": 0.02, "from_its_centre_to_the_untouched_film's_nearest_atom_Å": 1.18, "film's_largest_move_Å": "O 2.03", "film's_strain_energy_eV": 4.11, "film's_bonds_changed": {"broken": {"Hf–O": 6}, "made": {"Hf–O": 6}}, "film's_atoms_within_4_Å_of_that_centre": "O 0.13 0.30 2.41; O -2.28 -1.04 -0.16; O 0.02 1.42 -2.08; O 2.18 -0.86 -1.03; Hf 0.95 -0.28 -2.47; Hf -1.45 -1.36 1.87; O -0.09 -2.71 0.83; O 2.45 1.58 0.46; O -2.35 0.52 1.73; Hf 1.33 2.57 -0.94; O -0.19 3.03 0.31; Hf -1.28 2.26 1.92; O -0.51 -1.67 -2.74; O 2.96 -0.68 1.62; Hf 2.12 1.25 2.44; Hf 2.12 -2.67 0.68; Hf -3.56 0.63 0.09; Hf -2.57 -1.68 -2.02; O -2.72 2.60 0.29; Hf 3.82 0.09 -0.20"}}, "barrier_to_diffusion_eV": {"r²SCAN+rVV10": 5.07, "rev-vdW-DF2": 4.94, "PBE0-D3(BJ)": 4.93, "r²SCAN": 5.04}, "the_step_across_that_top_in_r²SCAN+rVV10": {"gas's_move_Å": 0.6, "film's_largest_move_Å": 1.3, "top_above_the_minima_on_its_two_sides,_at_the_relaxations'_settings_eV": [0.61, 0.28]}}, "cell 2": {"search": "The potential tried 70 windows and relaxed 243 hops among 76 sites, in 85,406 force calls. The path repeats after 15.0 Å. DFT was run at 7 of its 15 tops, and at 0 of rival paths.", "highest_top": {"energy_above_the_free_gas_eV": {"r²SCAN+rVV10": 6.42, "rev-vdW-DF2": 6.41, "PBE0-D3(BJ)": 6.32, "r²SCAN": 6.86}, "r²SCAN+rVV10": {"it_is": "a converged saddle", "zero-point_energy_above_the_free_gas's_eV": 0.03, "gas's_wavenumbers_per_cm": [160, 270], "nearest_contacts_Å": "Kr···Hf 2.55, Kr···O 2.59, Kr···O 2.60, Kr···Hf 2.74, Kr···O 2.76, Kr···O 2.80", "gas's_Bader_charge": 0.02, "from_its_centre_to_the_untouched_film's_nearest_atom_Å": 0.51, "film's_largest_move_Å": "O 2.16", "film's_strain_energy_eV": 4.14, "film's_bonds_changed": {"broken": {"Hf–O": 3}, "made": {"Hf–O": 3}}, "film's_atoms_within_4_Å_of_that_centre": "Hf 2.34 0.28 -0.97; O 0.98 1.27 -2.04; O -2.01 0.00 1.64; Hf -2.68 0.14 -0.55; O -2.02 -1.82 -0.46; O 0.59 -1.20 2.46; O 0.32 2.68 0.91; O 2.21 -1.74 -0.64; Hf -1.35 -2.02 1.58; O 0.37 -2.87 0.74; O 2.61 1.21 0.85; O -1.81 1.28 -2.18; O -2.39 2.10 0.07; Hf -1.50 2.05 1.92; O -0.73 -1.09 -3.21; Hf 2.19 -2.25 1.74; O 0.05 1.54 3.26; Hf 0.98 3.66 -0.75; Hf 1.14 -3.68 -0.93"}}, "barrier_to_diffusion_eV": {"r²SCAN+rVV10": 3.83, "rev-vdW-DF2": 3.3, "PBE0-D3(BJ)": 4.2, "r²SCAN": 3.88}, "the_step_across_that_top_in_r²SCAN+rVV10": {"gas's_move_Å": 1.8, "film's_largest_move_Å": 2.8, "smallest_ring_found_that_the_gas_passes_through": "Hf₆O₆", "top_above_the_minima_on_its_two_sides,_at_the_relaxations'_settings_eV": [2.18, 1.91]}}, "cell 3": {"search": "The potential tried 70 windows and relaxed 163 hops among 65 sites, in 81,878 force calls. The path repeats after 11.0 Å. DFT was run at 4 of its 13 tops, and at 11 of rival paths.", "highest_top": {"energy_above_the_free_gas_eV": {"r²SCAN+rVV10": 6.56, "rev-vdW-DF2": 6.63, "PBE0-D3(BJ)": 6.43, "r²SCAN": 6.97}, "r²SCAN+rVV10": {"it_is": "a converged saddle", "zero-point_energy_above_the_free_gas's_eV": 0.03, "gas's_wavenumbers_per_cm": [180, 240], "nearest_contacts_Å": "Kr···Hf 2.53, Kr···O 2.69, Kr···O 2.71, Kr···Hf 2.76, Kr···O 2.81, Kr···Hf 2.83", "gas's_Bader_charge": 0.03, "from_its_centre_to_the_untouched_film's_nearest_atom_Å": 0.69, "film's_largest_move_Å": "O 3.08", "film's_strain_energy_eV": 5.24, "part_of_that_which_stays_once_the_film_is_relaxed_without_the_gas_eV": 0.84, "film's_bonds_changed": {"broken": {"Hf–O": 5}, "made": {"Hf–O": 4}}, "film's_atoms_within_4_Å_of_that_centre": "Hf -1.98 1.52 -0.44; O 0.84 -2.24 -1.24; O 0.62 1.63 2.08; Hf -0.51 -1.17 -2.45; O 2.34 -0.51 1.47; Hf 1.33 -2.38 0.79; O 2.45 1.43 -0.48; O 0.16 -1.80 2.27; O -0.40 2.85 -0.39; O -1.39 1.35 -2.28; O -2.80 -1.25 0.94; Hf 0.48 -0.08 3.19; O 0.46 0.45 -3.33; O -2.17 2.17 1.45; O -1.51 0.15 3.06; O -2.85 -1.02 -1.75; Hf 2.52 2.01 1.39; O 2.88 -0.29 -2.29; Hf 3.76 -0.29 -0.33; Hf -0.46 3.42 1.60; O 3.10 -2.19 -0.56"}}, "barrier_to_diffusion_eV": {"r²SCAN+rVV10": 5.28, "rev-vdW-DF2": 5.22, "PBE0-D3(BJ)": 5.17, "r²SCAN": 5.26}, "the_step_across_that_top_in_r²SCAN+rVV10": {"gas's_move_Å": 1.5, "film's_largest_move_Å": 1.9, "smallest_ring_found_that_the_gas_passes_through": "Hf₅O₅", "top_above_the_minima_on_its_two_sides,_at_the_relaxations'_settings_eV": [0.69, 2.88]}}, "cell 4": {"search": "The potential tried 71 windows and relaxed 188 hops among 77 sites, in 71,013 force calls. The path repeats after 11.1 Å. DFT was run at 4 of its 7 tops, and at 3 of rival paths.", "highest_top": {"energy_above_the_free_gas_eV": {"r²SCAN+rVV10": 6.31, "rev-vdW-DF2": 6.33, "PBE0-D3(BJ)": 6.23, "r²SCAN": 6.72}, "r²SCAN+rVV10": {"it_is": "a converged saddle", "zero-point_energy_above_the_free_gas's_eV": 0.03, "gas's_wavenumbers_per_cm": [130, 290], "nearest_contacts_Å": "Kr···O 2.44, Kr···Hf 2.46, Kr···O 2.54, Kr···O 2.67, Kr···O 2.84, Kr···O 2.90", "gas's_Bader_charge": 0.06, "from_its_centre_to_the_untouched_film's_nearest_atom_Å": 0.78, "film's_largest_move_Å": "O 1.95", "film's_strain_energy_eV": 4.44, "film's_bonds_changed": {"broken": {"Hf–O": 4}, "made": {"Hf–O": 3}}, "film's_atoms_within_4_Å_of_that_centre": "O 1.99 -1.34 -0.44; Hf -1.22 2.10 -0.38; O -1.01 -2.31 -0.31; O 0.15 2.41 1.12; O -2.19 0.79 -1.63; O -0.06 -1.67 2.37; Hf 1.05 -2.65 0.87; Hf 3.12 -0.04 0.63; O -2.37 1.94 1.36; O 2.25 0.78 2.42; O 2.53 -1.70 1.94; Hf -0.38 -2.87 -2.19; O -0.15 3.33 -1.45; O 3.07 1.95 0.22; O 0.43 1.37 -3.38; O -1.68 -1.52 -2.96; O 1.36 -1.88 -2.93; O 1.11 -3.45 -1.06; Hf 1.22 -0.68 3.61; O -0.08 0.93 3.79; Hf -3.32 -0.94 -1.89; Hf -0.87 2.59 2.89"}}, "barrier_to_diffusion_eV": {"r²SCAN+rVV10": 4.09, "rev-vdW-DF2": 4.05, "PBE0-D3(BJ)": 3.91, "r²SCAN": 4.06}, "the_step_across_that_top_in_r²SCAN+rVV10": {"gas's_move_Å": 3.1, "film's_largest_move_Å": 1.8, "smallest_ring_found_that_the_gas_passes_through": "Hf₆O₆", "top_above_the_minima_on_its_two_sides,_at_the_relaxations'_settings_eV": [0.59, 2.75]}}, "cell 5": {"search": "The potential tried 71 windows and relaxed 189 hops among 72 sites, in 78,403 force calls. The path repeats after 15.1 Å. DFT was run at 4 of its 14 tops, and at 12 of rival paths.", "highest_top": {"energy_above_the_free_gas_eV": {"r²SCAN+rVV10": 5.91, "rev-vdW-DF2": 5.91, "PBE0-D3(BJ)": 5.83, "r²SCAN": 6.33}, "r²SCAN+rVV10": {"it_is": "a converged saddle", "zero-point_energy_above_the_free_gas's_eV": 0.03, "gas's_wavenumbers_per_cm": [260, 270], "nearest_contacts_Å": "Kr···O 2.47, Kr···O 2.48, Kr···O 2.50, Kr···O 2.54, Kr···Hf 2.54, Kr···Hf 2.57", "gas's_Bader_charge": 0.06, "from_its_centre_to_the_untouched_film's_nearest_atom_Å": 1.99, "film's_largest_move_Å": "O 0.49", "film's_strain_energy_eV": 1.97, "film's_bonds_changed": {"made": {"Hf–O": 1}}, "film's_atoms_within_4_Å_of_that_centre": "O 0.09 2.47 0.02; O -1.16 -0.46 2.14; O 1.54 -0.54 -1.89; O 0.62 -2.29 0.90; Hf -0.29 1.51 2.03; Hf 0.81 1.65 -1.79; O -1.05 0.45 -2.38; Hf -1.53 -2.10 0.80; O -0.81 -2.33 -1.25; Hf 1.39 -2.42 -1.04; O -3.14 -0.67 0.12; O 3.16 0.91 0.14; O -2.24 1.86 1.58; O 1.66 1.21 2.71; Hf -1.15 -1.38 -3.22; O -0.57 2.95 -2.42; Hf 2.00 -2.42 2.33; O 0.75 -1.23 3.69"}}, "barrier_to_diffusion_eV": {"r²SCAN+rVV10": 3.85, "rev-vdW-DF2": 3.68, "PBE0-D3(BJ)": 3.75, "r²SCAN": 3.85}, "the_step_across_that_top_in_r²SCAN+rVV10": {"gas's_move_Å": 4.4, "film's_largest_move_Å": 1.6, "smallest_ring_found_that_the_gas_passes_through": "Hf₄O₄", "top_above_the_minima_on_its_two_sides,_at_the_relaxations'_settings_eV": [2.02, 1.37]}}}, "notes_on_the_results": {"doubts": ["Across cell 1's highest top the gas's centre moves only 0.6 Å, so there it only turns or shifts, and a lower path may avoid that.", "In r²SCAN+rVV10 the gas stops in a dip beside cell 1's highest top, and the top beyond that dip wasn't found, so the value is only a lower bound for that path.", "In cell 1, r²SCAN+rVV10 failed at 1 of the proposed tops, which the path then had to avoid, so it may be too high.", "The search in cell 1 stopped at its limit, so a lower path is more likely to have been missed there.", "In cell 2, r²SCAN+rVV10 confirmed no saddle at 2 of the path's tops, and slid well aside and below the proposal there, so the value may be too low.", "The search in cell 2 stopped at its limit, so a lower path is more likely to have been missed there.", "The search in cell 3 stopped at its limit, so a lower path is more likely to have been missed there.", "The search in cell 4 stopped at its limit, so a lower path is more likely to have been missed there.", "The search in cell 5 stopped at its limit, so a lower path is more likely to have been missed there."]}, "run_times": ["r²SCAN+rVV10 relaxation and vibrations of the free gas, in VASP (1 atoms): 47 s on 16 vCPUs (AMD EPYC).", "single points in r²SCAN+rVV10, then rev-vdW-DF2, then r²SCAN, then PBE0-D3(BJ), in VASP, 16 runs (1 to 109 atoms): 177 to 6,070 s each on 16 vCPUs (AMD EPYC, Intel Xeon).", "r²SCAN+rVV10 relaxation of the film alone, in VASP, 14 runs (108 atoms): 237 to 2,488 s each on 16 vCPUs (AMD EPYC, Intel Xeon).", "the search for sites and paths with the learned potential PET-MAD-S 1.6, 5 runs (109 atoms): 6,188 to 11,318 s each on 16 vCPUs (AMD EPYC, Intel Xeon).", "r²SCAN+rVV10 relaxation of the gas at a site, in VASP, 10 runs (109 atoms): 240 to 749 s each on 16 vCPUs (AMD EPYC, Intel Xeon).", "r²SCAN+rVV10 search for the saddle at a top, in VASP, 58 runs (109 atoms): 422 to 8,069 s each on 16 vCPUs (AMD EPYC, Intel Xeon).", "r²SCAN+rVV10 relaxations from both sides of the highest top, in VASP, 5 runs (109 atoms): 2,061 to 4,609 s each on 16 vCPUs (AMD EPYC, Intel Xeon).", "single points in r²SCAN+rVV10, in VASP, 10 runs (108 atoms): 385 to 651 s each on 16 vCPUs (AMD EPYC, Intel Xeon).", "r²SCAN+rVV10 vibrations of the gas in the held film, in VASP, 10 runs (109 atoms): 644 to 1,118 s each on 16 vCPUs (AMD EPYC, Intel Xeon)."]}